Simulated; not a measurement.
{"formula": "Y3Pt2Au", "space_group": "Cmmm", "property": "optical response and colour of a metal", "method": {"name": "r²SCAN", "program": "dft", "known_error": "In our tests on 21 metals, its reflectance near 633 nm missed the measured one by 4 percentage points in the median, but by 19 to 28 in copper, TiN and AuAl₂, and in an earlier test by 38 in VN."}, "notes": ["The spectrum is that of independent particles, without local fields or spin–orbit coupling. The free electrons' damping isn't calculated, but taken as 0.1 eV. The transitions between bands are smeared by 0.1 eV, and their lifetimes, which would smooth peaks and dips, are left out.", "A reflectance is a flat surface's at normal incidence, and the colour is that of its mirror reflection in daylight. They and ε are means over polarisations. The film is free-standing and has that mean ε, and the sunlight is AM1.5G. The sphere is far smaller than the wavelength, and a value for a range is a mean over photon energy.", "The lowest plasmon is taken as the first energy at which ε₁ rises through zero with an ε₂ under 2, or under 5 if that zero is sharp. The strongest peak of energy loss can lie far higher. Over 8 eV ε₁ often grazes zero, so the plasmon can be many eV wide, and another zero could have counted. Its energy hasn't been tested against measurement."], "values": {"unscreened_plasma_energy_of_free_electrons_eV": 6.16, "least_unscreened_plasma_energy_over_polarisations_eV": 5.68, "polarisation_of_plasmon_and_onset": "along c", "lowest_plasmon_eV": 11.17, "interband_onset_eV": null, "reflectance_percent": {"450 nm": 31, "550 nm": 42, "633 nm": 43, "650 nm": 44}, "permittivity_at_633_nm": {"ε1": -1.7, "ε2": 7.7}, "interband_ε2": {"0.5 eV": 36, "0.75 eV": 13, "1 eV": 8.4, "1.25 eV": 7.2, "1.5 eV": 5.6, "2 eV": 7.6, "3 eV": 6.3, "5 eV": 12}, "plasmonic_quality_−ε1/ε2_at_633_nm": 0.22, "colour_CIELAB": {"L*": 70, "a*": -1, "b*": 13, "C*": 13}, "sunlight_absorbed_by_an_opaque_piece_percent": 38, "daylight_through_a_10_nm_film_percent": 48, "width_of_hyperbolic_range_eV": 0.0, "absorption_of_a_small_sphere_in_water_um2_per_um3": {"400 to 700 nm": 28, "700 to 1350 nm": 8.5}, "mean_interband_ε2_from_800_to_2500_nm": 11}, "structure": {"cell": {"a": 4.982, "b": 14.874, "c": 3.519}, "sites": [["Y", "2a", 0, 0, 0], ["Y", "4i", 0, 0.3287, 0], ["Pt", "4j", 0, 0.1645, 0.5], ["Au", "2c", 0.5, 0, 0.5]], "relaxed_in": "r²SCAN", "starting_structure": "a calculated one from the Alexandria database"}, "ground_state": {"method": "r²SCAN", "program": "dft", "energy_above_hull_meV_per_atom": 72, "magnetic_order": "none"}, "notes_on_the_results": {"notes": ["The free electrons' plasma energy is 6.16 eV (6.4 along a, 5.7 along b and 6.4 along c). The plasmon is given for light polarised along c, where the crystal conducts best. That polarisation's ε₁ first rises through zero at 2.56 eV, but with an ε₂ of 5.6 that is too damped to count as a plasmon. The lowest zero that is sharp, or has little loss, is the plasmon at 11.17 eV.", "Up to 8 eV, the mean ε₂ of the transitions between bands has local peaks of 7.9 at 2.1 eV and 12 at 5.0 eV. For light polarised along c, the ε₂ of the transitions between bands is already over 1 at 0.3 eV, the lowest energy that is looked at, so no onset is given. A clear window, in which it stays under 1 just above the plasmon, is looked for only where the plasmon lies under 5 eV.", "At 633 nm, by axis, ε is −0.80 + 7.1i along a, −1.1 + 6.9i along b and −3.2 + 9.1i along c. Depending on the polarisation, it reflects 39% along a, 40% along b and 50% along c, a contrast of 10 points by the unrounded values.", "Between 0.5 and 5 eV, a small sphere of it in water absorbs with its most prominent peak at 1.80 eV, where its cross-section for each volume is 32 μm² per μm³ and ε is −3.6 + 5.3i for the polarisation that absorbs most. By 5 eV that cross-section has risen further, to 40. The sphere's plasmon needs ε₁ near −3.5 and a small ε₂.", "From 2.40 eV to 2.56 eV, ε₁ is negative for one polarisation and positive for another, and that is the widest of several such stretches. But to count as hyperbolic it has to be larger in size than ε₂ in both, and no such range is 0.05 eV wide. Within that stretch it comes nearest at 2.51 eV, where ε is 0.43 + 6.9i along a, 0.55 + 7.4i along b and −0.47 + 5.7i along c."]}, "run_times": {"this_property": ["r²SCAN single point with independent-particle optics (6 atoms, 432 k-points, 216-point k-mesh for the optics, 110 bands, k·p interpolation between the k-points): 1.9 min on 4 vCPUs (Intel Xeon)."]}}